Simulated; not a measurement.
{"formula": "BaSrTeSe", "space_group": "R3m", "property": "second-order optical susceptibility", "method": {"name": "r²SCAN perturbation theory to third order, for the electrons at low frequency with the ions held, on the structure from r²SCAN+rVV10", "program": "The DFT code, with our own scripts for the figures over directions", "known_error": "In our tests on 17 crystals with gaps over 1.5 eV in r²SCAN, a main entry was typically 15% from the one measured with infrared light and at worst 3 times it, in NaNO₂, and small entries were far rougher."}, "notes": ["The response has local fields but no excitons, and keeps r²SCAN's own gap, which is about 2.2 eV on its k-mesh, though a mesh can miss the band edges.", "d is half of χ⁽²⁾, in Voigt's notation with x along a and z along c. Symmetry, and Kleinman's at low frequency, gives the entries that aren't listed, and all change sign in the inverted crystal.", "A powder's d is Kurtz and Perry's root mean square over orientations, which ignores phase matching. The largest d is a size, without its sign.", "Miller's ratio is the powder's d over the cube of the mean linear susceptibility.", "The values leave out spin–orbit coupling.", "The remaining notes are on the crystal's structure and ground state.", "The gap in r²SCAN+rVV10 is typically 20 to 30% too narrow, by our tests.", "With spin–orbit coupling a gap in r²SCAN+rVV10 is usually too narrow, so it needn't be nearer the real one than the gap without."], "values": {"powder_d_pm_per_V": 1.28, "largest_d_with_pump_and_harmonic_polarised_alike_pm_per_V": 1.82, "light_polarised_for_that_d": "at θ = 71° from z and φ = 30° from x", "d_pm_per_V": {"d33": 1.51, "d22": 1.35, "d31": -0.84}, "refractive_indices_for_light_polarised": {"across c": 2.27, "along c": 2.267}, "miller_ratio_pm_per_V": 0.018}, "structure": {"cell": {"a": 4.682, "c": 23.055}, "sites": [["Ba", "3a", 0, 0, 0], ["Sr", "3a", 0, 0, 0.49], ["Te", "3a", 0, 0, 0.2403], ["Se", "3a", 0, 0, 0.749]], "relaxed_in": "r²SCAN+rVV10", "starting_structure": "a calculated one from the Alexandria database"}, "ground_state": {"method": "r²SCAN+rVV10", "program": "dft", "energy_above_hull_meV_per_atom": 39, "magnetic_order": "none"}, "run_times": {"this_property": ["r²SCAN DFPT Raman tensors and χ⁽²⁾ with their ground state (4 atoms, 5×5×5 k-mesh, 7×7×7 k-mesh for the density and further k-points of its own for the field's response): 2.2 min on 16 vCPUs (Intel Xeon)."]}}